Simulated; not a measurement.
{"formula": "Ca3GaSi3", "space_group": "Imm2", "property": "relaxed structure and formation energy", "method": {"name": "r²SCAN", "program": "dft", "known_error": "On alloys and other crystals with few anions or none in our tests, it missed measured formation enthalpies by 0.05 eV per atom and volumes by 1.5% on average. Its competing phases and elements may have used any of our builds. Put on one zero, their energies agreed within 0.13 meV per atom in nine of ten, but about one magnetic run in fifty ended in another state."}, "notes": ["A learned potential took the relaxation's first steps, and DFT finished it. No distortion of lower symmetry was looked for, except any that an order of spins or orbitals brings, so the crystal may be unstable against one.", "The hull is built from a list of measured and predicted phases of these elements, in the same method. Most of those were relaxed by a learned potential and then loosely by DFT, which in a few left the potential's cell as it was.", "The states at the Fermi level are averaged over about 0.1 eV.", "A label such as Ca1 counts that element's sites, in the structure's order.", "The formation energy is relative to fcc Ca, α-Ga and diamond Si.", "Our list of phases has no other structure of this formula, so none was compared."], "values": {"formation_energy_eV_per_atom": -0.562, "energy_above_hull_meV_per_atom": 15, "cohesive_energy_eV_per_atom": 3.86, "band_gap_eV": 0.0, "states_at_fermi_level_per_eV_per_atom": 0.37, "unenhanced_sommerfeld_coefficient_mJ_per_K2_per_mol_of_atoms": 0.88, "density_g_per_cm3": 2.84, "volume_Å3_per_atom": 22.88, "magnetic_order": "none", "dimensions_of_bonding": 3, "is_polar": true, "nearest_neighbours_Å": {"Ga–Si": 2.4, "Si–Si": 2.41, "Ca–Si": 3.06, "Ca–Ga": 3.09}, "neighbours": {"Ca1": "7 Si (2 at 3.06, 4 at 3.09 and 1 at 3.12 Å) and 6 Ca (2 at 3.80 and 4 at 3.82 Å)", "Ca2": "2 Ga at 3.09 Å, 5 Si at 3.09 Å and 8 Ca (4 at 3.82, 2 at 3.91 and 2 at 3.98 Å)", "Ca3": "8 Si (4 at 3.21, 2 at 3.37 and 2 at 3.44 Å), 4 Ga at 3.25 Å and 6 Ca (2 at 3.80, 2 at 3.91 and 2 at 3.98 Å)", "Ga": "3 Si (1 at 2.40 and 2 at 2.41 Å) and 6 Ca (2 at 3.09 and 4 at 3.25 Å)", "Si1": "2 Si at 2.41 Å (111° apart) and 7 Ca (5 at 3.09 and 2 at 3.37 Å)", "Si2": "2 Ga at 2.41 Å (111° apart) and 7 Ca (4 at 3.09, 1 at 3.12 and 2 at 3.44 Å)", "Si3": "1 Ga at 2.40 Å, 2 Si at 2.41 Å and 6 Ca (2 at 3.06 and 4 at 3.21 Å)"}, "shortest_distances_of_other_pairs_Å": {"Ga–Ga": 3.98}, "lowest_mixture_of_other_formulas": [{"formula": "CaSi", "space_group": "Cmcm", "share_of_atoms": 0.571, "formation_energy_eV_per_atom": -0.609, "structure_is_from": "the Materials Project"}, {"formula": "CaGaSi", "space_group": "P6_3/mmc", "share_of_atoms": 0.429, "formation_energy_eV_per_atom": -0.535, "structure_is_by_analogy": true}], "energy_above_that_mixture_meV_per_atom": 15}, "structure": {"cell": {"a": 3.975, "b": 4.49, "c": 17.943}, "sites": [["Ca", "2a", 0, 0, 0], ["Ca", "2a", 0, 0, 0.3681], ["Ca", "2b", 0, 0.5, 0.6802], ["Ga", "2b", 0, 0.5, 0.2499], ["Si", "2a", 0, 0, 0.5405], ["Si", "2a", 0, 0, 0.8259], ["Si", "2b", 0, 0.5, 0.1161]], "relaxed_in": "r²SCAN", "before_relaxation": {"source": "a calculated one from the Alexandria database", "space_group": "Imm2", "cell": {"a": 3.984, "b": 4.503, "c": 18.022}, "sites": [["Ca", "2a", 0, 0, 0], ["Ca", "2a", 0, 0, 0.3688], ["Ca", "2b", 0, 0.5, 0.6795], ["Ga", "2b", 0, 0.5, 0.2502], ["Si", "2a", 0, 0, 0.54], ["Si", "2a", 0, 0, 0.8273], ["Si", "2b", 0, 0.5, 0.1159]]}}, "notes_on_the_results": {"notes": ["The relaxed crystal is itself among the listed phases, one from Alexandria.", "No moments survive from a start with parallel spins."]}, "run_times": {"relaxation_and_ground_state": ["The learned potential PET-MAD, first guess at the structure, which DFT may not use (7 atoms): 20 s on 4 vCPUs (AMD EPYC).", "r²SCAN single point, 4 runs (7 atoms): from 10 s (200 k-points, light settings) to 21 s (640 k-points) on 4 vCPUs (AMD EPYC), summing to 61 s.", "r²SCAN relaxation (7 atoms, 288 k-points, 5 steps): 9 s on 16 vCPUs (AMD EPYC).", "r²SCAN single point with band energies (7 atoms, 320 k-points, bands at 239 k-points): 13 s on 16 vCPUs (AMD EPYC).", "Together these used 11 vCPU-minutes."]}}